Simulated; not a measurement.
{"formula": "Cu10Zn2Sb4S13", "space_group": "I-42m", "property": "Mössbauer parameters", "of": {"nucleus": "121Sb"}, "method": {"name": "r²SCAN", "program": "dft", "known_error": "In our tests its isomer shifts missed 16 measured ones by 0.5 mm/s on average, and its quadrupole couplings missed 83 measured ones of various elements, three of them Sb's, by 10% in the median."}, "notes": ["The parameters are for atoms at rest. Velocities are for the γ ray of 37.13 keV. The coupling is eQVzz, for the ground level's tabulated quadrupole moment Q of −543 mb (Stone, IAEA, INDC(NDS)-0833, 2021).", "The isomer shift is against InSb, from the density at the nucleus by a straight line that is fitted to the measured shifts of 16 sites. In our tests that line put InSb itself at +0.47 mm/s, and not at zero. How well it ranks similar crystals hasn't been tested.", "Spin–orbit coupling is left out, which can move the gradients at and beside Sb. In our tests it moved some heavy elements' by next to nothing, and Bi's in Bi₂Se₃ by over half.", "The remaining notes are on the crystal's structure and ground state.", "r²SCAN puts Cu's and Ag's filled d levels too high, so such a compound's gap is typically 0.6 to 1.1 eV too narrow, and can close."], "structure": {"cell": {"a": 10.347, "c": 10.43}, "sites": [["Cu", "4d", 0, 0.5, 0.25], ["Cu", "8f", 0.2224, 0, 0], ["Cu", "8g", 0.2554, 0, 0.5], ["Zn", "4e", 0, 0, 0.2279], ["Sb", "8i", 0.2301, 0.2301, 0.2373], ["S", "2a", 0, 0, 0], ["S", "8i", 0.119, 0.119, 0.6301], ["S", "16j", 0.1134, 0.364, 0.8843]], "relaxed_in": "r²SCAN", "starting_structure": "a calculated one from the Materials Project"}, "values": {"sites": {"Sb": {"isomer_shift_mm_per_s": -2.88, "quadrupole_coupling_mm_per_s": 11.46, "Vzz_1e21_V_per_m2": -26.1, "asymmetry": 0.37, "Vzz_axis": "at 56° to its shortest bond (to S)"}}}, "ground_state": {"method": "r²SCAN", "program": "dft", "energy_above_hull_meV_per_atom": 57, "magnetic_order": "none"}, "notes_on_the_results": {"notes": ["By Löwdin's projections, Sb's valence shell holds 1.75 s and 2.67 p electrons, of which the p orbital along the axis of Vzz holds 1.12 electrons, and the two across it 0.78 each on average. These counts move charge from anions to cations, so they compare only between sites with like neighbours, and to about 0.03 electron. In our tests such counts followed large changes of a gradient, but not always those of about 10%. In a few test crystals an s electron was worth about −19 mm/s of shift, and a p electron +1."]}, "run_times": {"this_property": ["r²SCAN single point with electric field gradients (29 atoms, 72 k-points): 74 s on 4 vCPUs (AMD EPYC).", "r²SCAN single point (29 atoms, 72 k-points): 1.9 min on 4 vCPUs (AMD EPYC).", "Together these used 13 vCPU-minutes."]}}